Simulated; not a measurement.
{"formula": "GaPSe3S", "space_group": "P1", "property": "band gap under pressure", "method": {"name": "r²SCAN+rVV10, from cells of slightly less and more volume with the shape and atoms relaxed, at 0 K", "program": "dft", "known_error": "In our tests of r²SCAN on nine mostly stiff crystals without moments, the gap's dE/d ln V was on average 1.0 eV from the measured one and its dE/dP 7 meV per GPa, though a soft crystal's error per GPa can be many times that."}, "notes": ["The remaining notes are on the crystal's structure and ground state.", "The gap in r²SCAN+rVV10 is typically 20 to 30% too narrow, by our tests."], "caution": "Some of these results are doubtful; see the notes after them.", "values": {"gap_slope_with_pressure_meV_per_GPa": -133, "gap_slope_with_log_volume_eV": 3.33, "least_direct_gap_slope_with_log_volume_eV": 0.49, "hydrostatic_bulk_modulus_GPa": 25.1}, "structure": {"cell": {"a": 5.661, "b": 5.732, "c": 6.074, "alpha": 118.14, "beta": 116.98, "gamma": 89.82}, "sites": [["Ga", "1a", 0, 0, 0], ["P", "1a", 0.2413, 0.7492, 0.5071], ["Se", "1a", 0.3675, 0.405, 0.2536], ["Se", "1a", 0.5888, 0.1162, 0.7542], ["Se", "1a", 0.8767, 0.8496, 0.2528], ["S", "1a", 0.1428, 0.6465, 0.7424]], "relaxed_in": "r²SCAN+rVV10", "starting_structure": "a calculated one from the Open Quantum Materials Database"}, "ground_state": {"method": "r²SCAN+rVV10", "program": "dft", "energy_above_hull_meV_per_atom": 0, "band_gap_eV": 1.79, "magnetic_order": "none"}, "notes_on_the_results": {"notes": ["With 2% less and more volume (steps of 0.02 in ln V), and the shape and atoms relaxed, the pressure changes by +0.53 and −0.48 GPa, which is a bulk modulus of 25.1 GPa. Each 1% of volume changes a by 0.50%, b by 0.58% and c by 0.16%, and the angles too.", "The r²SCAN+rVV10 gap changes by −67 meV when squeezed and by +66 meV when stretched, so dE/d ln V is 3.33 eV and dE/dP is −132.5 meV per GPa.", "The least direct gap changes by −10 meV when squeezed and by +10 meV when stretched, so its dE/d ln V is 0.49 eV and its dE/dP is −19.6 meV per GPa.", "A slope of under 1 eV in the volume is within the method's error, so even its sign is unsure."]}, "run_times": {"this_property": ["r²SCAN+rVV10 relaxation in a fixed cell, 11 runs (6 atoms, 294 k-points): from 17 s (2 steps) to 51 s (5 steps) on 16 vCPUs (AMD EPYC), summing to 5.5 min.", "r²SCAN+rVV10 single point with band energies, 3 runs (6 atoms, 4×4×4 k-mesh, bands at 120 k-points): 23 to 26 s each on 4 vCPUs (AMD EPYC), summing to 73 s.", "Together these used 92 vCPU-minutes."]}}